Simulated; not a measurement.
{"formula": "SrZr(PO4)2", "space_group": "C2/m", "property": "band gap", "method": {"name": "HSE06, without phonons or spin–orbit coupling, but for the values that name the coupling", "program": "dft"}, "notes": ["Coordinates of k are in the reciprocal axes of the conventional cell."], "structure": {"cell": {"a": 8.324, "b": 5.339, "c": 7.554, "beta": 92.3}, "sites": [["Sr", "2a", 0, 0, 0], ["Zr", "2c", 0, 0, 0.5], ["P", "4i", 0.3639, 0, 0.7294], ["O", "4i", 0.2366, 0, 0.5765], ["O", "4i", 0.2974, 0, 0.9116], ["O", "8j", 0.0303, 0.2633, 0.2958]], "relaxed_in": "r²SCAN", "starting_structure": "a calculated one from the Open Quantum Materials Database"}, "values": {"band_gap_eV": 5.91, "gap_type": "direct", "valence_top_at": "zone-boundary point k = (1, 0, 0)", "conduction_bottom_at": "zone-boundary point k = (1, 0, 0)", "least_direct_gap_eV": 5.91, "band_gap_with_spin_orbit_eV": 5.91}, "ground_state": {"method": "r²SCAN", "program": "dft", "energy_above_hull_meV_per_atom": 10, "band_gap_eV": 4.71, "magnetic_order": "none"}, "notes_on_the_results": {"notes": ["Spin–orbit coupling doesn't change the gap in r²SCAN on this structure, and so is taken not to change HSE06's.", "The remaining notes are on the crystal's structure and ground state.", "Another structure of this formula, one from the Materials Project in space group P-1, lies 6 meV per atom below the crystal."], "on_the_method": {"known_error": "In our tests on crystals other than halides to which it gave 4 to 6 eV, HSE06 missed 14 measured band gaps by 0.4 eV on average, nearly always too narrow, and 28 edges of absorption by as much, either way."}}, "run_times": {"this_property": ["HSE06 single point with band energies (12 atoms, 36 k-points, bands at 5 k-points): 16 s on 16 vCPUs (AMD EPYC).", "r²SCAN+SOC single point with band energies (12 atoms, 48 k-points, with a search for the band edges over many further k-points): 11 s on 16 vCPUs (AMD EPYC).", "Together these used 7.2 vCPU-minutes.", "Of these, the runs added for a study of the band edges with spin–orbit coupling (methods run: r²SCAN+SOC) used 2.9 vCPU-minutes.", "A calculation may also rest on runs that weren't added for it."]}}